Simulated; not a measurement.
{"formula": "ScHfB4", "space_group": "P6/mmm", "property": "plasma frequency and Fermi velocity", "method": {"name": "r²SCAN", "program": "The DFT code and BoltzTraP2 26.3.1", "known_error": "In our tests on 28 metals, its plasma frequencies missed the measured ones by 13% in the median and were mostly too high, most of all in the magnets Fe and FeSn, at 1.7 and 2.6 times the measured."}, "notes": ["BoltzTraP2 interpolated the bands from 288 irreducible k-points. The sums over the Fermi surface are at 300 K, without spin–orbit coupling. The plasma frequency is Drude's, unscreened. All electrons are taken to have one mean free path λ, which isn't calculated. Correlations that make electrons heavier are left out."], "caution": "The crystal's structure or ground state is in some doubt; see the notes after the results.", "structure": {"cell": {"a": 3.137, "c": 7.014}, "sites": [["Sc", "1a", 0, 0, 0], ["Hf", "1b", 0, 0, 0.5], ["B", "4h", "1/3", "2/3", 0.2519]], "relaxed_in": "r²SCAN", "starting_structure": "a calculated one, made by putting other elements into a structure from the Materials Project or the Crystallography Open Database and relaxing it with the learned potential PET-OMat"}, "values": {"plasma_frequency_eV": 5.51, "rms_fermi_velocity_1e5_m_per_s": 7.36, "resistivity_times_mean_free_path_1e-16_ohm_m2": 12.2, "lowest_plasma_frequency_eV": 5.48, "highest_plasma_frequency_eV": 5.52, "resistivity_times_mean_free_path_along_best_axis_1e-16_ohm_m2": 11.9, "resistivity_times_mean_free_path_along_worst_axis_1e-16_ohm_m2": 12.8}, "ground_state": {"method": "r²SCAN", "program": "dft", "energy_above_hull_meV_per_atom": 5, "magnetic_order": "none"}, "notes_on_the_results": {"notes": ["The plasma frequency is 5.52 eV in the ab plane and 5.48 along c, with a root mean square of 5.51. On their own k-mesh, these sums have 0.21 states per eV and atom at the Fermi level.", "The resistivity times λ is 11.9 × 10⁻¹⁶ Ω m² in the ab plane and 12.8 along c, with a harmonic mean of 12.2.", "The remaining notes are on the crystal's structure and ground state.", "Another structure of this formula, one from OQMD in space group Immm, lies 5 meV per atom below the crystal."]}, "run_times": {"this_property": ["r²SCAN single point with band energies, 3 runs (6 atoms, 882 k-points): from 9 s (bands at 108 k-points) to 12 s (bands at 288 k-points) on 4 vCPUs (AMD EPYC), summing to 32 s.", "BoltzTraP2, band interpolation and Boltzmann transport, 2 runs (6 atoms): 9 s (3 bands, 108 irreducible k-points) and 9 s (4 bands, 288 irreducible k-points) on 4 vCPUs (AMD EPYC).", "Together these used 3.3 vCPU-minutes."]}}